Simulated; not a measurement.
{"material": "amorphous SiO₂/largely crystalline HfO₂ with an oxide layer of 75% Ga and 25% Sn", "family": "dipole layers between amorphous silica and largely crystalline hafnia", "design": {"dopant": "Ga", "codopant": "Sn", "share": 25}, "added_cations_1e14_per_cm2": {"Ga": 5.44, "Sn": 1.81}, "method": "Learned potentials made this structure. NEP89 quenched the two films, and PET-MAD relaxed them, and then, with every mass set to 25 u, melted the middle of the stack at 5000 K, held it at 3200 K for 4.5 ps, cooled it to 1400 K in 9 ps and then to 100 K, and relaxed it. r²SCAN at 500 eV (PAW, Γ point, dipole correction) then relaxed it for up to 12 steps, towards 0.12 eV/Å. Atoms tagged 0 stayed where the potentials put them, and those tagged 2 moved as one body. The undoped stacks' and crystalline oxides' values were calculated beforehand in the DFT code, with the same PAW files. A threshold shift is the vacuum step of a blank, which is the same stack with a layer of HfO₂, less this stack's.", "check_against_measurements": "This method missed its check: for six elements, differences between mean shifts were 0.32 V off, where 0.25 was allowed and predicting no change gives 0.44. That supports a large change's direction, and not its size. The other quantities are unchecked. No measured shift was compared for Ga. No measured shift was compared for Sn.", "limits": "There is no silicon channel, gate metal or fixed charge, and the layer was put at the interface by hand. The potentials have no explicit long-range electrostatics. PET-MAD's energies favour large dipoles more than r²SCAN's do, so it probably exaggerates differences between layers. The slab's free faces can set its gap. The melt's height is fixed by an assumed volume for each oxide, which the added thickness mostly repeats.", "note": "This is one small glass. Its step scatters from glass to glass by 0.6 to 1.2 V, depending on the layer, so only the mean of many is a prediction. A state's shares are as the DFT code divides it among the atoms, and another division would give other shares.", "zero_of_the_shifts": "The blank only adds HfO₂ to HfO₂, which should shift nothing, yet its vacuum step lies 0.26 ± 0.05 V from that of the stack with no layer, for an unknown cause. So the zero of these shifts is unsure by about that much, and those from the blank were mostly more negative than the measured ones.", "threshold_shift_of_all_cells_V": {"mean": 0.078, "standard_error": 0.067, "cells": 119, "mean_from_the_stack_with_no_layer": 0.344}, "r2SCAN": {"vacuum_step_hafnia_less_silica_eV": -2.601, "slab_gap_eV": 3.704, "highest_filled_state_shares": {"O": 0.95, "Si": 0.04, "Hf": 0.0, "Ga": 0.01, "Sn": 0.0}, "lowest_empty_state_shares": {"O": 0.55, "Si": 0.02, "Hf": 0.19, "Ga": 0.1, "Sn": 0.14}, "threshold_shift_V": 0.921, "largest_force_left_eV_per_angstrom": 0.759, "dopants": {"Ga": {"effective_coordination_number": 3.94, "oxygen_bond_angstrom": 1.859, "share_of_its_oxygens_on_Si": 0.41, "share_of_its_oxygens_on_Hf": 0.5}, "Sn": {"effective_coordination_number": 5.18, "oxygen_bond_angstrom": 2.046, "share_of_its_oxygens_on_Si": 0.4, "share_of_its_oxygens_on_Hf": 0.3}}, "Si_O_Si_bridges": 41, "oxygens_on_one_Si": 14, "O_O_bonds": 0}, "structure_from_the_learned_potentials": {"cell_angstrom": [10.5, 10.5, 29.0], "elements": "O O Si O O Si O Si Si O O O Si O O O O O O O O O O Si O O O O O Si Si O Si Si O O O O Si O O O O Si Si O Si Si Si O O Si Si O Si O O O Si O O O Si O Si O O Si O O O Si O O Hf O O O Hf O Hf O O O O O O Hf O O Hf O O O O O Hf O Hf O Hf O Hf O Hf Hf O Hf Hf Hf O Hf O O Hf O O Hf O Hf O Hf O O O O O O O O Hf Hf O Hf O O O O Hf O Hf O O O O Ga O O Ga O Ga O O O O O O O Ga Sn O Sn Ga Ga O", "tags": "101110010000011110111100011001100101111000100010100000101101001000011010121221211211122112111121122211222212222121212122112212211112111222211212111111111111111111111", "positions_angstrom": [[9.278, 5.703, 12.778], [4.267, 9.809, 8.824], [2.075, 0.246, 12.202], [4.308, 0.97, 15.653], [3.25, 5.626, 11.089], [1.011, 0.326, 6.776], [6.202, 9.382, 6.903], [7.09, 0.454, 12.12], [4.406, 6.244, 7.245], [1.91, 1.123, 5.675], [3.037, 5.492, 7.636], [6.726, 3.792, 5.215], [10.164, 8.204, 6.664], [1.11, 6.331, 9.923], [7.06, 9.95, 10.854], [0.687, 1.055, 12.242], [8.372, 0.34, 13.077], [7.624, 4.59, 7.634], [2.451, 8.36, 9.865], [9.923, 8.197, 12.685], [3.176, 0.958, 13.171], [2.592, 0.306, 10.654], [8.337, 10.475, 7.894], [10.288, 6.881, 9.205], [7.386, 8.302, 8.942], [1.956, 3.939, 9.4], [5.284, 7.924, 10.567], [5.408, 3.419, 7.497], [9.9, 5.67, 8.199], [0.59, 8.692, 13.709], [8.986, 7.101, 11.984], [10.489, 1.35, 7.482], [3.357, 1.663, 6.202], [1.816, 5.051, 10.581], [8.288, 2.269, 6.562], [0.95, 4.492, 11.834], [4.962, 4.464, 16.467], [4.045, 3.201, 14.243], [6.802, 8.394, 10.513], [9.252, 4.658, 5.712], [2.946, 2.609, 7.482], [0.332, 9.541, 6.05], [5.856, 5.428, 14.463], [2.288, 4.052, 7.811], [7.985, 3.82, 6.243], [8.599, 2.178, 9.198], [7.846, 2.9, 10.43], [4.647, 9.438, 7.282], [2.735, 9.852, 9.358], [0.233, 6.815, 6.028], [1.908, 10.267, 8.001], [6.268, 4.406, 8.486], [8.918, 1.454, 7.8], [4.84, 5.424, 5.879], [3.331, 1.76, 14.56], [10.433, 8.205, 8.278], [0.087, 9.927, 14.613], [6.624, 3.873, 9.933], [7.622, 9.087, 7.557], [9.274, 6.996, 10.399], [4.16, 0.255, 6.429], [5.475, 5.844, 8.454], [9.913, 4.242, 12.351], [4.175, 7.852, 7.035], [10.364, 5.351, 6.667], [8.543, 8.26, 6.504], [1.026, 4.237, 6.81], [4.488, 4.623, 14.874], [3.209, 5.603, 14.796], [4.233, 2.712, 5.285], [7.105, 1.93, 11.447], [5.255, 3.833, 5.9], [8.42, 9.717, 18.158], [6.701, 0.795, 23.724], [7.155, 2.47, 19.696], [6.704, 4.295, 23.734], [1.45, 0.793, 23.725], [0.433, 0.908, 20.078], [2.745, 9.536, 23.356], [8.225, 4.394, 19.575], [7.067, 6.01, 19.804], [9.471, 2.543, 21.965], [5.616, 7.7, 16.441], [8.786, 2.233, 18.247], [6.159, 2.226, 17.95], [9.142, 7.795, 23.777], [6.749, 6.042, 21.773], [4.384, 4.394, 18.428], [3.264, 6.105, 18.074], [6.746, 9.545, 21.767], [1.738, 6.127, 19.637], [2.95, 0.81, 19.747], [3.324, 9.525, 18.029], [5.623, 7.795, 20.066], [6.75, 2.551, 21.771], [0.369, 7.841, 20.095], [6.667, 5.877, 16.219], [1.498, 6.039, 21.773], [2.748, 2.539, 23.358], [6.702, 7.796, 23.726], [7.04, 9.577, 19.733], [5.666, 4.196, 20.081], [7.997, 9.542, 23.351], [4.218, 9.538, 21.965], [0.084, 0.793, 22.251], [7.998, 2.541, 23.355], [7.163, 0.119, 15.918], [7.998, 6.042, 23.358], [2.746, 6.037, 23.36], [0.083, 7.792, 22.252], [3.891, 7.789, 23.783], [4.435, 0.798, 18.25], [3.896, 4.287, 23.785], [6.715, 2.53, 14.844], [5.332, 7.789, 22.255], [8.168, 0.742, 20.152], [4.22, 6.039, 21.972], [9.801, 4.299, 18.191], [1.45, 7.789, 23.728], [0.087, 4.292, 22.255], [2.871, 4.378, 19.874], [1.854, 9.565, 19.618], [9.142, 0.789, 23.776], [9.469, 9.543, 21.959], [5.929, 5.947, 18.204], [3.89, 0.784, 23.778], [1.5, 2.549, 21.771], [5.823, 9.588, 18.132], [0.345, 4.271, 20.044], [2.903, 7.812, 19.838], [4.456, 7.834, 18.3], [5.337, 4.291, 22.259], [0.942, 7.47, 14.727], [1.862, 2.593, 19.619], [5.611, 0.806, 20.05], [4.223, 2.542, 21.971], [1.496, 9.54, 21.769], [9.146, 4.29, 23.778], [5.332, 0.789, 22.253], [8.193, 7.681, 19.672], [9.667, 7.997, 18.29], [1.453, 4.292, 23.733], [8.113, 4.424, 16.829], [9.47, 6.042, 21.969], [8.205, 7.432, 16.805], [0.657, 2.868, 16.007], [1.845, 1.923, 15.137], [1.848, 9.201, 12.761], [3.67, 7.274, 10.576], [0.398, 9.634, 18.195], [9.604, 0.596, 18.808], [9.929, 3.205, 13.574], [7.452, 7.578, 11.803], [0.493, 4.68, 16.054], [0.749, 2.849, 17.92], [0.158, 6.171, 18.201], [5.803, 0.191, 13.055], [9.633, 1.819, 15.761], [1.498, 5.853, 15.122], [7.749, 2.309, 16.436], [9.002, 3.765, 11.114], [9.972, 1.156, 13.792], [7.048, 8.979, 16.674], [5.958, 0.854, 14.7], [3.47, 2.607, 18.142]]}, "structure_after_r2SCAN": {"cell_angstrom": [10.5, 10.5, 29.0], "elements": "O O Si O O Si O Si Si O O O Si O O O O O O O O O O Si O O O O O Si Si O Si Si O O O O Si O O O O Si Si O Si Si Si O O Si Si O Si O O O Si O O O Si O Si O O Si O O O Si O O Hf O O O Hf O Hf O O O O O O Hf O O Hf O O O O O Hf O Hf O Hf O Hf O Hf Hf O Hf Hf Hf O Hf O O Hf O O Hf O Hf O Hf O O O O O O O O Hf Hf O Hf O O O O Hf O Hf O O O O Ga O O Ga O Ga O O O O O O O Ga Sn O Sn Ga Ga O", "tags": "101110010000011110111100011001100101111000100010100000101101001000011010121221211211122112111121122211222212222121212122112212211112111222211212111111111111111111111", "positions_angstrom": [[9.204, 5.91, 12.741], [4.267, 9.809, 8.824], [1.715, 0.591, 12.041], [3.866, 1.705, 15.302], [3.281, 5.642, 11.05], [1.011, 0.326, 6.776], [6.202, 9.382, 6.903], [6.851, 0.563, 11.946], [4.406, 6.244, 7.245], [1.91, 1.123, 5.675], [3.037, 5.492, 7.636], [6.726, 3.792, 5.215], [10.164, 8.204, 6.664], [1.183, 6.377, 9.813], [6.75, 10.136, 10.634], [0.219, 1.195, 11.98], [7.958, 0.112, 13.035], [7.624, 4.59, 7.634], [2.463, 8.489, 10.046], [9.943, 8.361, 12.837], [2.669, 1.559, 12.914], [2.364, 0.495, 10.549], [8.337, 10.475, 7.894], [10.288, 6.881, 9.205], [7.386, 8.302, 8.942], [1.953, 3.937, 9.404], [5.332, 7.812, 10.583], [5.408, 3.419, 7.497], [9.9, 5.67, 8.199], [0.45, 9.173, 13.833], [9.019, 7.357, 12.004], [10.489, 1.35, 7.482], [3.357, 1.663, 6.202], [1.844, 5.103, 10.527], [8.288, 2.269, 6.562], [0.911, 4.656, 11.778], [4.437, 5.184, 15.858], [3.538, 3.81, 13.74], [6.752, 8.511, 10.454], [9.252, 4.658, 5.712], [2.946, 2.609, 7.482], [0.332, 9.541, 6.05], [5.252, 6.134, 13.816], [2.288, 4.052, 7.811], [7.985, 3.82, 6.243], [8.599, 2.178, 9.198], [7.923, 3.014, 10.376], [4.647, 9.438, 7.282], [2.72, 9.924, 9.373], [0.233, 6.815, 6.028], [1.908, 10.267, 8.001], [6.268, 4.406, 8.486], [8.918, 1.454, 7.8], [4.84, 5.424, 5.879], [2.806, 2.442, 14.247], [10.433, 8.205, 8.278], [-0.228, 10.45, 14.542], [6.561, 3.793, 9.924], [7.622, 9.087, 7.557], [9.378, 7.13, 10.456], [4.16, 0.255, 6.429], [5.475, 5.844, 8.454], [9.854, 4.521, 12.189], [4.175, 7.852, 7.035], [10.364, 5.351, 6.667], [8.543, 8.26, 6.504], [1.026, 4.237, 6.81], [3.931, 5.282, 14.272], [2.583, 6.158, 14.244], [4.233, 2.712, 5.285], [7.502, 2.04, 11.582], [5.255, 3.833, 5.9], [7.844, 10.498, 17.519], [6.099, 1.584, 23.061], [6.567, 3.251, 19.056], [6.102, 5.083, 23.071], [0.848, 1.582, 23.061], [-0.17, 1.673, 19.444], [2.144, 10.324, 22.692], [7.6, 5.2, 18.889], [6.461, 6.808, 19.139], [8.87, 3.332, 21.302], [5.01, 8.458, 15.751], [8.176, 3.044, 17.65], [5.584, 2.99, 17.311], [8.541, 8.584, 23.113], [6.148, 6.83, 21.109], [3.76, 5.176, 17.803], [2.527, 6.834, 17.247], [6.144, 10.334, 21.104], [1.088, 6.897, 18.968], [2.347, 1.57, 19.074], [2.73, 10.288, 17.376], [5.008, 8.577, 19.415], [6.148, 3.34, 21.107], [-0.23, 8.629, 19.426], [6.064, 6.629, 15.569], [0.896, 6.828, 21.109], [2.146, 3.328, 22.695], [6.1, 8.585, 23.062], [6.46, 10.356, 19.07], [5.048, 4.992, 19.435], [7.396, 10.33, 22.688], [3.616, 10.326, 21.302], [-0.518, 1.582, 21.588], [7.397, 3.33, 22.692], [6.555, 0.93, 15.404], [7.396, 6.831, 22.694], [2.145, 6.826, 22.697], [-0.519, 8.581, 21.588], [3.29, 8.578, 23.119], [3.847, 1.569, 17.554], [3.294, 5.076, 23.121], [6.223, 3.24, 14.15], [4.73, 8.578, 21.591], [7.572, 1.525, 19.498], [3.619, 6.828, 21.308], [9.24, 5.012, 17.521], [0.848, 8.578, 23.064], [-0.515, 5.081, 21.592], [2.256, 5.195, 19.216], [1.262, 10.333, 18.946], [8.541, 1.578, 23.112], [8.868, 10.332, 21.296], [5.273, 6.757, 17.559], [3.289, 1.573, 23.115], [0.899, 3.338, 21.108], [5.227, 10.307, 17.487], [-0.264, 5.063, 19.392], [2.308, 8.534, 19.122], [3.84, 8.606, 17.613], [4.735, 5.08, 21.595], [0.808, 8.249, 15.132], [1.266, 3.347, 18.961], [5.019, 1.585, 19.389], [3.621, 3.33, 21.308], [0.894, 10.329, 21.105], [8.544, 5.079, 23.115], [4.73, 1.578, 21.589], [7.596, 8.446, 18.971], [9.089, 8.783, 17.578], [0.852, 5.08, 23.07], [7.504, 5.16, 16.139], [8.869, 6.831, 21.305], [7.598, 8.193, 16.138], [-0.055, 3.494, 15.262], [1.466, 2.583, 15.071], [1.666, 9.665, 12.85], [3.67, 7.313, 10.584], [-0.185, 10.424, 17.55], [9.036, 1.397, 18.112], [9.773, 3.424, 13.381], [7.531, 7.94, 11.802], [-0.136, 5.307, 15.61], [0.115, 3.504, 17.332], [-0.47, 6.936, 17.556], [5.407, 0.649, 12.617], [8.997, 2.264, 15.354], [1.198, 6.546, 15.314], [7.126, 3.046, 15.837], [8.997, 4.078, 10.905], [9.407, 1.346, 13.484], [6.441, 9.727, 16.004], [5.381, 1.606, 14.132], [2.905, 3.398, 17.543]]}, "run_times": ["melt and quench of 2 cells with the learned potential PET-MAD, 64 runs (165 atoms): 4,170 to 7,216 s each on 4 vCPUs (AMD EPYC).", "r²SCAN relaxation, 128 runs (165 atoms): 129 to 1,462 s each on 16 vCPUs (AMD EPYC, Intel Xeon).", "HSE06 single point, 4 runs (165 atoms): 573 to 1,313 s each on 16 vCPUs (AMD EPYC, Intel Xeon)."]}